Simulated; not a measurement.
{"formula": "Hf3BN2", "space_group": "Immm", "property": "surface energy and work function", "of": {"face": "(0 1 0)", "termination": "Hf3BN2, with Hf3BN2 at 2.30 Å beneath it as cut"}, "method": {"name": "r²SCAN on a slab", "program": "dft", "known_error": "In our r²SCAN tests, work functions were 0.2 eV too low on average and up to 0.7 (37 faces of 16 crystals), and five elements' mean surface energies within 21% of measurement; compounds' are untested."}, "notes": ["The surface stress is rough: in our test on one face of a metal, it went from 0.8 to 1.9 N/m with the mesh and the thickness.", "The cut breaks 37.3 Hf–Hf (3.25 to 3.27 Å), 12.4 Hf–N (2.30 Å) and 6.2 Hf–B (2.30 Å) bonds per nm², for the two new faces together.", "The slab is bare and stoichiometric. A learned potential (PET-OMat) chose its cut and starting positions, from which r²SCAN relaxed it. A reconstruction may have been missed, and no other thickness was tried.", "The values leave out spin–orbit coupling."], "values": {"surface_energy_J_per_m2": 1.67, "work_function_eV": 3.11, "tensile_surface_stress_averaged_over_directions_N_per_m": 3.2, "outer_atoms_move_out_from_slab_middle_A": {"N": -0.03, "Hf": -0.11, "B": 0.11}}, "structure": {"cell": {"a": 3.274, "b": 4.604, "c": 9.823}, "sites": [["Hf", "2a", 0, 0, 0], ["Hf", "4i", 0, 0, 0.3318], ["B", "2d", 0.5, 0, 0.5], ["N", "4j", 0.5, 0, 0.1652]], "relaxed_in": "r²SCAN", "starting_structure": "a calculated one from the Alexandria database", "slab": {"atoms": 30, "thickness_A": 11.5, "surface_cell": {"a": 3.27, "b": 9.82, "gamma": 90.0}}}, "ground_state": {"method": "r²SCAN", "program": "dft", "energy_above_hull_meV_per_atom": 10, "magnetic_order": "none"}, "run_times": {"this_property": ["The learned potential PET-OMat, first guess at the structure, which DFT may not use (6 atoms): 8 s on 4 vCPUs (AMD EPYC).", "The learned potential PET-OMat, screening and relaxations of candidate slabs, 3 runs (at most 112 atoms): from 31 s (1 face) to 2.0 min (14 faces) on 16 vCPUs, summing to 3.1 min.", "r²SCAN relaxation in a fixed cell (30 atoms, 44 k-points, cell with vacuum, 6 steps): 35 s on 16 vCPUs (AMD EPYC).", "r²SCAN single point, 2 runs: 1.7 min (6 atoms, 2,958 k-points) and 2.3 min (30 atoms, 102 k-points, cell with vacuum) on 4 vCPUs (Intel Xeon).", "r²SCAN relaxation in a fixed cell, 3 runs (cell with vacuum): from 16 s (18 atoms, 88 k-points, 4 steps) to 2.2 min (48 atoms, 42 k-points, 5 steps) on 16 vCPUs (AMD EPYC), summing to 3.8 min.", "r²SCAN single point, 6 runs: from 19 s (6 atoms, 2,720 k-points) to 2.9 min (48 atoms, 90 k-points, cell with vacuum) on 16 vCPUs (AMD EPYC), summing to 6.7 min.", "Together these used 4.1 vCPU-hours.", "These runs were for 4 cuts of its faces together."]}}